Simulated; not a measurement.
{"formula": "NaTl3Ce2Se6", "space_group": "C2/m", "property": "orbital make-up of the electronic states", "method": {"name": "r²SCAN+rVV10, with Löwdin's projections of the states", "program": "our DFT code", "known_error": "In our tests on 61 crystals, our DFT code and VASP agreed within 0.05 eV on a centre and 1 point on a share nine times in ten, but another choice of orbitals often changes a share by 10 to 60% of itself, and typically moves a centre by 0.1 eV, or by 0.3 for an early metal's d and 0.7 for a metal's p."}, "notes": ["Our DFT code projects the states on free atoms' orbitals, made orthogonal by Löwdin's method, and our own script averages over energy, so counts and shares are approximate.", "A shell's centre is the mean energy of the middle 80% of its filled states, over all its element's atoms, and its marks are the means around their 10% and 90% points. Its count includes its share of the bonds, so a formally empty shell has one too.", "Energies are from the valence-band top, and states are counted down to −12 eV, or −17 for Tl 6s, Tl 6p, Ce 5d and Se 4p. A shell may have gaps between its marks, so its centre is a mean and needn't be a level. Weight in a distant band can pull a mark far out, and the centre too.", "The shares of the highest filled and the lowest empty state are means over any states that are degenerate with them. Those within 0.3 eV can differ, since a flatter band nearby can outweigh that state.", "The rest of the states lies in shells that aren't named, such as most elements' outer s, or in no orbital, as between the atoms. Most metals' empty p shells aren't projected on, so their neighbours' counts and shares take in part of that weight.", "The d shell of Ce is wide enough to take in part of the neighbours' states, so its weight in the filled states can be too high.", "These states are calculated without spin–orbit coupling, which would split Ce 4f, Se 4p and Tl 6p.", "The remaining notes are on the crystal's structure and ground state.", "r²SCAN leaves the 4f electron of trivalent Ce at the Fermi level, which can make an insulator a metal. A partly filled 4f shell has several states in r²SCAN, and a calculation can end in one that is up to 0.1 eV per atom above the lowest.", "Without spin–orbit coupling, a narrow gap in r²SCAN+rVV10 of a compound of Sb, Te, Hg or Tl can be too wide as well as too narrow."], "caution": "The crystal's structure or ground state is in some doubt; see the notes after the results.", "values": {"filled_shells": {"Tl 6s": {"electrons_per_atom": 1.9, "centre_eV": -4.21, "lower_mark_eV": -5.5, "upper_mark_eV": -0.6}, "Tl 6p": {"electrons_per_atom": 1.0, "centre_eV": null, "lower_mark_eV": null, "upper_mark_eV": -1.3}, "Ce 5d": {"electrons_per_atom": 2.1, "centre_eV": null, "lower_mark_eV": null, "upper_mark_eV": -1.0}, "Ce 4f": {"electrons_per_atom": 1.0, "centre_eV": -0.94, "lower_mark_eV": -1.9, "upper_mark_eV": -0.3}, "Se 4p": {"electrons_per_atom": 4.5, "centre_eV": -1.79, "lower_mark_eV": -3.4, "upper_mark_eV": -0.8}}, "shares_within_0.3_eV_of_the_valence_band_top_percent": {"Se 4p": 43, "Ce 4f": 36, "Tl 6s": 16, "Ce 5d": 3, "Tl 6p": 1, "the rest": 2}, "shares_within_0.3_eV_of_the_conduction_band_bottom_percent": {"Ce 4f": 97, "Se 4p": 2, "Ce 5d": 1, "Tl 6p": 1}, "shares_of_the_highest_filled_state_percent": {"Ce 4f": 52, "Se 4p": 33, "Tl 6s": 13, "the rest": 2}, "shares_of_the_lowest_empty_state_percent": {"Ce 4f": 100}}, "structure": {"cell": {"a": 7.332, "b": 12.661, "c": 7.937, "beta": 107.54}, "sites": [["Na", "2a", 0, 0, 0], ["Tl", "2d", 0, 0.5, 0.5], ["Tl", "4h", 0, 0.1583, 0.5], ["Ce", "4g", 0, 0.3323, 0], ["Se", "4i", 0.2846, 0, 0.7968], ["Se", "8j", 0.2493, 0.1778, 0.2152]], "relaxed_in": "r²SCAN+rVV10", "starting_structure": "a calculated one from the Alexandria database"}, "ground_state": {"method": "r²SCAN+rVV10", "program": "our DFT code", "energy_above_hull_meV_per_atom": 6, "magnetic_order": "none"}, "notes_on_the_results": {"notes": ["Part of Tl 6p lies far down, among the s bands, which pull its lower mark down to −12.0 eV, and can pull its centre too, which comes out at −3.83 eV, so neither is given as a value.", "Part of Ce 5d lies far down, among the s bands, which pull its lower mark down to −11.3 eV, and can pull its centre too, which comes out at −3.07 eV, so neither is given as a value.", "The remaining notes are on the crystal's structure and ground state.", "Its Ce comes out tetravalent, with no moment, which is doubtful in a compound without N, O, F or Cl: in our tests Ce was trivalent in all 30 such compounds that had a gap and a measured structure, though most of their formulas ask for that. So the real crystal, if it exists, may have moments on Ce, and then a narrower gap or none, whatever the method's usual error."]}, "run_times": {"this_property": ["Our DFT code, r²SCAN+rVV10 single point with density of states (12 atoms, 100 k-points, 648-point k-mesh for the density of states): 86 s on 16 vCPUs (Intel Xeon)."]}}